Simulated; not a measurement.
{"formula": "Na2Li(NH2)3", "space_group": "P4_2/m", "property": "point defect", "of": {"defect": "N vacancy", "site": ["N", "8k", 0.2015, 0.7236, 0.3389]}, "method": {"name": "r²SCAN supercell at one k-point, searched from several starting structures in PBEsol, corrected for its size, and set against HSE06's band edges", "program": "VASP 6.6.1, with our DFT code for the band edges and the permittivity, and pydefect 0.10.1 for the correction", "known_error": "Seven anion vacancies' levels were 0.6 eV from measured ones on average; formation energies were 0.5 eV off for Schottky and Frenkel pairs, nearly all in halides, and a like calculation of neutral oxygen vacancies was 0.8 eV off."}, "notes": ["The remaining notes are on the crystal's structure and ground state.", "The gap in r²SCAN is typically 20 to 30% too narrow, by our tests."], "caution": "Some of these results are doubtful; see the notes after them.", "values": {"host_band_gap_eV": 3.99, "stable_charges": [1, 0], "further_charges_may_be_stable": true, "transition_levels": [{"charges": "+1/0", "above_valence_band_eV": 3.96, "below_conduction_band_eV": 0.03, "kind": "shallow donor"}], "formation_energy_with_fermi_level_at_valence_band_top_eV": {"+1": -1.91, "0": 2.05}, "formation_energy_with_fermi_level_in_mid_gap_eV": 0.08, "growth_for_these_energies": {"chemical_potentials_from_elements_at_0_K_eV": {"N": -1.02}, "in_equilibrium_with": ["solid NH₃ from the Materials Project", "solid NaH from the Materials Project", "solid LiNH₂ from the Materials Project"]}, "opposite_growth": {"chemical_potentials_from_elements_at_0_K_eV": {"N": -0.61}, "in_equilibrium_with": ["solid NaH from the Materials Project", "solid LiNH₂ from the Materials Project", "solid Li₂NH from the Materials Project"], "adds_to_formation_energy_eV": 0.41}}, "structure": {"cell": {"a": 6.2, "c": 10.866}, "sites": [["Na", "2a", 0, 0, 0], ["Na", "2f", 0.5, 0.5, 0.25], ["Na", "4i", 0, 0.5, 0.1425], ["Li", "4j", 0.3578, 0.3473, 0], ["N", "4j", 0.2742, 0.6607, 0], ["N", "8k", 0.2015, 0.7236, 0.3389], ["H", "8k", 0.0557, 0.6554, 0.3586], ["H", "8k", 0.1652, 0.1627, 0.2266], ["H", "8k", 0.2432, 0.3082, 0.4263]], "relaxed_in": "r²SCAN", "starting_structure": "a calculated one from the Materials Project"}, "ground_state": {"method": "r²SCAN", "program": "our DFT code", "energy_above_hull_meV_per_atom": 0, "magnetic_order": "none"}, "notes_on_the_results": {"notes": ["Charges from +3 to +1 were calculated, in a supercell of 96 atoms whose images lie 8.8 Å apart. There, at one mean-value k-point, away from Γ, VASP relaxed seven defect structures with PBEsol, and then, with r²SCAN, the best at each charge that the defect held. A relaxation stops, often at its first step in the second functional, once it is predicted to gain under 4 meV more in the first or 8 meV in the second, and that gain is counted. One that runs out of steps may have up to 50 meV left. The size correction (after Kumagai and Oba) uses a static permittivity of 14.7 to 16.1 by axis. Of two sites it is on the one that is lowest at a charge of +3, by 0.21 eV in PBEsol. Its other charges were started only there, and on another site its levels may differ.", "Aligned by the mean electrostatic potential, HSE06's valence-band top lies 0.65 eV below r²SCAN's, and its conduction-band bottom 0.21 eV above r²SCAN's, whose gap is 3.13 eV with the supercell's settings. Unless it is said below, a deep level stays put while those edges move, so its depth changes by that edge's shift.", "The level (+1/0) is shallow: no supercell had that charge, and a hydrogen-like model with a calculated band mass of 0.47 free-electron masses binds it by roughly 0.026 eV.", "At a charge of +1, its 2 nearest H (at first 1.02 Å away) move about 0.55 Å inwards.", "By these energies the crystal can't form from H₂ and N₂ at 1000 K and 1 bar (−0.71 eV for H and −1.03 eV for N), so the growth that needs the least of those gases is taken, whether or not it is the best.", "No run was made at a charge of 0, so a deeper state there isn't ruled out. No run was made at a negative charge, since the search stops where PBEsol shows no level of the defect's own for more electrons, so such a state isn't ruled out.", "A separate search, for the crystal's doping limits, found this defect lower, with a formation energy at the valence-band top of 4.41 eV at a charge of −1, though perhaps on another site. So a stable charge or a level may be missing or wrong here.", "With the Fermi level less than 1.91 eV above the valence-band top its energy is below zero, so it would form until it had pushed the Fermi level back.", "HSE06 often makes so wide a gap too narrow, by a few tenths of an eV or, in the widest, by over 2 eV, so levels may lie further from one edge or both than is given, and one just inside the true gap may be missed. The edges' error also passes into the formation energies of charged states, and of those with a shallow or localised carrier."]}, "run_times": {"this_property": ["Our DFT code, r²SCAN single point (48 atoms, 36 k-points): 14 s on 4 vCPUs (Intel Xeon).", "Our DFT code, HSE06 single point with band energies (48 atoms, 18 k-points, bands at 1 k-point): 89 s on 16 vCPUs (Intel Xeon).", "Our DFT code, r²SCAN single point with band energies (48 atoms, 75 k-points, bands at 4 k-points): 7 s on 16 vCPUs (Intel Xeon).", "Our DFT code, r²SCAN DFPT Γ-point phonons, permittivity and Born charges with their ground state (48 atoms, 36 k-points, further k-points of its own for the field's response): 76 s on 16 vCPUs (AMD EPYC).", "pydefect, finite-size charge corrections, 8 runs: 2 to 3 s each on 4 vCPUs (AMD EPYC), summing to 21 s.", "Its runs, timed or not, include those on the perfect crystal, and any on an element, but not those behind its hull of competing phases."]}}